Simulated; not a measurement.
{"title": "Pt dissolved in NiSi₂", "series": ["Guests in NiSi₂, between the sites", "Guests in NiSi₂, on the Ni site", "Guests in NiSi₂, on the Si site", "Pt in silicides, between the sites", "Pt in silicides, on a metal's site", "Pt in silicides, on a non-metal's site"], "method": "Plane-wave PAW DFT in our DFT code, in a neutral periodic cell of the ideal crystal, of fixed size, at 0 K, with no zero-point energy or spin–orbit coupling. The learned potential PET-MAD-S 1.6 proposed starting structures, and gives none of the values. r²SCAN relaxed them with quicker settings: a 2×2×2 k-mesh, a smearing of 0.2 eV, coarser grids, larger cores for a host's late metals, and plane waves that fade out around 390 eV. r²SCAN's energies are single points at those structures, on a 5×5×5 mesh (interpolated from a coarser one) with that cutoff at 570 eV and a search for lower electronic and magnetic states, and are extrapolated from a smearing of 0.1 eV to none. PBEsol, RPBE and optB86b-vdW gave single points on the coarse mesh, with spin only where r²SCAN has moments and with those structures stretched to each one's own lattice, and take r²SCAN's correction for the mesh.", "definitions": "A solution energy is that of putting one guest atom in the crystal, and is positive where that costs energy. The guest comes from face-centred cubic Pt. A removed host atom goes to a reservoir at either of two limits. Each is where the host meets that pure element (face-centred cubic Ni; diamond-cubic Si) or, if that comes first, where the other element's vacancies cost nothing. Each method has its own limits, which are named as in r²SCAN. These are outer bounds, which ignore antisites, the host's other compounds and any that the guest would form. A relaxation volume is by how much the defect would swell a free crystal, from the cell's pressure. The strain energy is roughly what that swelling would take off the solution energy, and hasn't been taken off. A route's highest saddle includes the making of any vacancy, and so is its activation energy in equilibrium, along its easiest direction. Routes and sites that aren't listed aren't compared, and may be lower.", "known_errors": "These solution energies haven't been checked against measurements. Interstitials' barriers in compounds haven't been checked against measurements. In compounds, activation energies were on average 51% off the measured ones, and 9 of 10 were too high. That misses our mark for the values. In tests, a final mesh 1.6 times as dense moved 9 solution energies by 0.03 eV on average (0.9% of their size, and 0.06 eV at most). Cells of twice the size moved 15 solution energies by 0.05 eV on average (1.4% of their size, and 0.19 eV at most). VASP in our DFT code's place moved 9 solution energies by 0.01 eV on average (0.3% of their size, and 0.03 eV at most).", "doubts": ["Some of these results are doubtful; see the notes after them."], "host": {"name": "NiSi₂", "structure": "fluorite", "space_group": "Fm-3m (225)", "r²SCAN lattice constants, Å": [5.386, 5.386, 5.386], "r²SCAN bulk modulus, GPa": 161, "supercell": "192 sites, at least 15.23 Å from their images", "formation energy, eV per atom": {"r²SCAN": -0.35, "PBEsol": -0.45, "RPBE": -0.31, "optB86b-vdW": -0.33}, "r²SCAN mean Bader charges, e": {"Ni": -0.97, "Si": 0.49}, "r²SCAN chemical potentials, in eV from the pure elements'": {"Ni-rich (where Si vacancies cost nothing)": {"Ni": -0.71, "Si": -0.17}, "Si-rich": {"Ni": -1.05, "Si": 0.0}}}, "sites": {"on the Ni site": {"solution energy, eV": {"against pure Ni": {"r²SCAN": 0.06, "PBEsol": 0.12, "RPBE": -0.05, "optB86b-vdW": 0.07}, "Ni-rich (where Si vacancies cost nothing)": {"r²SCAN": -0.66, "PBEsol": 0.12, "RPBE": -0.05, "optB86b-vdW": 0.07}, "Si-rich": {"r²SCAN": -0.99, "PBEsol": -1.24, "RPBE": -0.99, "optB86b-vdW": -0.91}}, "agreement": "r²SCAN, PBEsol, RPBE and optB86b-vdW put its value against pure Ni from -0.05 to 0.12 eV, a spread of 283% of r²SCAN's value, and differ on its sign.", "in r²SCAN": {"guest's nearest atoms' distances, Å": {"Si": [2.45, 2.45, 2.45, 2.45, 2.45, 2.45, 2.45, 2.45]}, "guest's Bader charge, e": -2.28, "guest's Bader volume, Å³": 23.1, "guest's moment, μB": 0.0, "relaxation volume, Å³": 9.8, "those distances in the perfect crystal, Å": {"Si": [2.33, 2.33, 2.33, 2.33, 2.33, 2.33, 2.33, 2.33]}, "guest's distance from the site, Å": 0.0, "largest move of a host atom, Å": 0.12, "strain energy of the fixed cell, eV": 0.02, "atoms around the guest (x y z from it, Å)": "Si 1.42 1.42 1.42; Si -1.42 -1.42 -1.42; Si -1.42 -1.42 1.42; Si 1.42 -1.42 1.42; Si -1.42 1.42 1.42; Si 1.42 -1.42 -1.42; Si 1.42 1.42 -1.42; Si -1.42 1.42 -1.42"}}, "on the Si site": {"solution energy, eV": {"against pure Si": {"r²SCAN": -1.37, "PBEsol": -0.98, "RPBE": -0.88, "optB86b-vdW": -0.97}, "Ni-rich (where Si vacancies cost nothing)": {"r²SCAN": -1.53, "PBEsol": -1.66, "RPBE": -1.35, "optB86b-vdW": -1.46}, "Si-rich": {"r²SCAN": -1.37, "PBEsol": -0.98, "RPBE": -0.88, "optB86b-vdW": -0.97}}, "agreement": "r²SCAN, PBEsol, RPBE and optB86b-vdW put its value against pure Si from -1.37 to -0.88 eV, a spread of 36% of r²SCAN's value.", "in r²SCAN": {"guest's nearest atoms' distances, Å": {"Si": [2.56, 2.56, 2.57, 2.57, 2.57, 2.57], "Ni": [2.57, 2.57, 2.57, 2.57]}, "guest's Bader charge, e": -0.98, "guest's Bader volume, Å³": 19.6, "guest's moment, μB": 0.0, "relaxation volume, Å³": -1.5, "those distances in the perfect crystal, Å": {"Ni": [2.33, 2.33, 2.33, 2.33], "Si": [2.69, 2.69, 2.69, 2.69, 2.69, 2.69]}, "guest's distance from the site, Å": 0.0, "largest move of a host atom, Å": 0.24, "strain energy of the fixed cell, eV": 0.0, "atoms around the guest (x y z from it, Å)": "Si 2.56 0.00 0.00; Si 0.00 -2.56 0.00; Si 0.00 0.00 -2.57; Si 0.00 0.00 2.57; Ni 1.48 -1.48 1.49; Ni 1.48 1.49 -1.49; Si 0.00 2.57 0.00; Si -2.57 0.00 0.00; Ni -1.49 1.49 1.48; Ni -1.49 -1.48 -1.48"}}, "added, as an interstitial": {"solution energy, eV": {"r²SCAN": 1.07, "PBEsol": 0.78, "RPBE": 0.74, "optB86b-vdW": 0.88}, "agreement": "r²SCAN, PBEsol, RPBE and optB86b-vdW put it from 0.74 to 1.07 eV, a spread of 31% of r²SCAN's value.", "in r²SCAN": {"form": "The guest is on a site of Ni, 0.05 Å from its centre. An atom of Ni (2.8 Å from the guest) lies off the sites, 2.36 Å from an atom of Si.", "guest's nearest atoms' distances, Å": {"Si": [2.44, 2.44, 2.44, 2.44, 2.5, 2.5, 2.5, 2.5], "Ni": [2.82]}, "guest's Bader charge, e": -2.17, "guest's Bader volume, Å³": 22.4, "guest's moment, μB": 0.0, "relaxation volume, Å³": 15.9, "atoms around the guest (x y z from it, Å)": "Si -1.38 -1.42 -1.42; Si -1.38 -1.42 1.42; Si -1.38 1.42 -1.42; Si -1.38 1.42 1.42; Si 1.43 -1.45 1.45; Si 1.43 -1.45 -1.45; Si 1.43 1.45 1.45; Si 1.43 1.45 -1.45; Ni 2.82 0.02 -0.01", "strain energy of the fixed cell, eV": 0.05}}}, "compared": {"Ni-rich (where Si vacancies cost nothing)": {"lowest of these sites": {"r²SCAN": "Si site", "PBEsol": "Si site", "RPBE": "Si site", "optB86b-vdW": "Si site"}, "each route's highest saddle over the guest on its lowest site, eV": {"as an interstitial": {"r²SCAN": 5.02, "PBEsol": 4.7, "RPBE": 4.19, "optB86b-vdW": 4.48}, "by Si vacancies": {"r²SCAN": 2.16, "PBEsol": 2.14, "RPBE": 1.86, "optB86b-vdW": 2.01}}, "lowest of these routes": {"r²SCAN": "by Si vacancies", "PBEsol": "by Si vacancies", "RPBE": "by Si vacancies", "optB86b-vdW": "by Si vacancies"}}, "Si-rich": {"lowest of these sites": {"r²SCAN": "Si site", "PBEsol": "Ni site", "RPBE": "Ni site", "optB86b-vdW": "Si site"}, "each route's highest saddle over the guest on its lowest site, eV": {"as an interstitial": {"r²SCAN": 4.85, "PBEsol": 4.28, "RPBE": 3.83, "optB86b-vdW": 3.99}, "by Si vacancies": {"r²SCAN": 2.32, "PBEsol": 3.08, "RPBE": 2.44, "optB86b-vdW": 2.5}}, "lowest of these routes": {"r²SCAN": "by Si vacancies", "PBEsol": "by Si vacancies", "RPBE": "by Si vacancies", "optB86b-vdW": "by Si vacancies"}}}, "notes_on_the_results": {"doubts": ["In r²SCAN the guest and a vacancy on the Si sites still repel by 0.24 eV when 4.66 Å apart. If that comes from the cell's size, that site's solution, binding and activation energies are off by up to as much.", "The route by Si vacancies has doubts, which its own record lists."]}, "run_times": ["r²SCAN relaxation of the perfect supercell, in our DFT code (192 atoms): 103 s on 16 vCPUs (AMD EPYC).", "r²SCAN single points at the full cutoff, on the fine mesh with a search for lower electronic states, and on the coarse mesh, in our DFT code, 5 runs (192 to 193 atoms): 72 to 102 s each on one H100.", "single points in PBEsol, RPBE, optB86b-vdW, in our DFT code, 4 runs (192 to 193 atoms): 13 to 24 s each on one H100.", "relaxations of a reference crystal or molecule in each functional, in our DFT code, 8 runs (1 to 8 atoms): 11 to 32 s each on 8 vCPUs (AMD EPYC, AMD EPYC 9755, Intel Xeon Platinum 8488C).", "a search for single sites' forms with the learned potential PET-MAD-S 1.6, which only proposes structures, 2 runs (192 atoms): 122 to 285 s each on 8 vCPUs (Intel Xeon).", "r²SCAN relaxations of one site, in our DFT code, 2 runs (192 atoms): 142 to 149 s each on 8 vCPUs (AMD EPYC 9755).", "a search for forms and paths with the learned potential PET-MAD-S 1.6, which only proposes structures, 2 runs (193 atoms): 6,362 to 8,032 s each on 16 vCPUs (AMD EPYC).", "a stretch of the search for the lowest path, which is many r²SCAN relaxations and elastic bands, in our DFT code (193 atoms): 351 s on one H100."]}